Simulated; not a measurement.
{"formula": "RbUI6", "space_group": "C2/m", "property": "refractive index and optical absorption", "method": {"name": "r²SCAN+rVV10 by independent particles, moved to HSE06's gap, without excitons, local fields, phonons or spin–orbit coupling", "program": "dft", "known_error": "We have no test on magnets, and in our tests on 54 other crystals with direct gaps over 1.2 eV, it missed the refractive index measured below the gap by 3% on average."}, "notes": ["Spin–orbit coupling, which is left out, splits a partly filled f shell, and may change the gap and this spectrum markedly.", "The onsets share the error of HSE06's gap. We have no test on such magnets, and in our tests on four magnetic dioxides of actinides HSE06 missed the measured gap by 0.3 eV on average.", "The remaining notes are on the crystal's structure and ground state.", "A partly filled 5f shell has several states in r²SCAN, and a calculation can end in one that is up to 0.1 eV per atom above the lowest, with another gap and another ranking of the magnetic orders.", "The ground state's moments on uranium are the spins alone, without the orbital moments that spin–orbit coupling brings. The real moments on uranium, and their order, may be quite different, or they may vanish.", "r²SCAN puts the filled 5f levels of uranium too high and the empty ones too low, so the real gap may be much wider than r²SCAN's, as it was by 1.5 to 2 eV in our tests of three dioxides.", "r²SCAN+rVV10 can choose the wrong magnetic order, or give one to a crystal that really has none."], "caution": "The crystal's structure or ground state is in some doubt; see the notes after the results.", "values": {"refractive_index_at_long_wavelengths": 2.22, "electronic_permittivity": 4.91, "refractive_index_at_589_nm": 2.71, "refractive_index_at_589_nm_by_polarisation": {"at 31° from c": 2.38, "along b": 2.81, "at 45° from a": 2.93}, "birefringence_at_long_wavelengths": 0.042, "birefringence_at_589_nm": 0.544, "abbe_number": null, "onset_of_direct_absorption_at_1_per_μm_eV": 1.8, "onset_above_band_gap_eV": 0.29, "onset_of_direct_absorption_at_10_per_μm_eV": 2.08, "direct_absorption_at_589_nm_per_μm": 11, "efficiency_of_an_ideal_solar_cell_0.5_μm_thick_by_direct_absorption_percent": 23.0}, "structure": {"cell": {"a": 9.062, "b": 11.68, "c": 7.209, "beta": 104.55}, "sites": [["Rb", "2a", 0, 0, 0], ["U", "2d", 0, 0.5, 0.5], ["I", "4i", 0.2165, 0, 0.6206], ["I", "8j", 0.1208, 0.3234, 0.7834]], "relaxed_in": "r²SCAN+rVV10", "starting_structure": "a calculated one from the Alexandria database"}, "ground_state": {"method": "r²SCAN+rVV10", "program": "dft", "energy_above_hull_meV_per_atom": 14, "magnetic_order": "antiferromagnetic"}, "notes_on_the_results": {"notes": ["Every transition is moved up by 0.61 eV, which makes the least direct gap 1.61 eV, as in HSE06. The band gap in HSE06 is 1.52 eV, and without phonons nothing is absorbed between the two.", "The transition across r²SCAN+rVV10's least direct gap is weak: its Kane energy 2|p|²/m is 0.02 eV, as a mean over polarisations. No transition at that point up to 3.0 eV higher has a mean Kane energy of 1 eV.", "Some polarisation reaches 1 per μm at 1.73 eV, and at 1.98 eV all of them do, a spread of 0.25 eV. The first polarisation lies along b and the last at 50° from c, 90° apart.", "Up to 9 eV, the mean ε₂, smoothed by 0.1 eV, has peaks of 4.1 at 2.7 eV, 4.1 at 5.2 eV and 5.3 at 8.1 eV.", "Light of 589 nm lies above the direct gap, so the index there is the real part of a complex one, which we haven't tested and which can change fast with the wavelength. The mean index doesn't rise from 656 nm to 486, where it is 2.65 and 2.59, so it has no Abbe number.", "Sunlight (AM1.5G) offers 28.5 mA/cm² above the band gap of 1.52 eV, of which a film 500 nm thick on a mirror, with no reflection at its front, absorbs 20.6 by direct transitions. With only the radiative loss of a perfect absorber with that gap, a film's efficiency would be 23.0%.", "In a magnet one shift for all transitions is crude, and those within an ion's own shell, which colour many such crystals, are missing. With uranium, spin–orbit coupling could lower the edge by anything from almost nothing to about 1.2 eV, and no value from this spectrum is corrected for that. If p, d or f levels of uranium and I form a band edge, spin–orbit coupling mixes them, which can brighten a weak or forbidden transition, though not one that parity forbids, and can shrink the spread between polarisations. r²SCAN+rVV10 misplaces the f levels of uranium, so the transitions from or to them are unreliable.", "The remaining notes are on the crystal's structure and ground state.", "The crystal's strongest bonds, judged by their lengths, formed layers before its relaxation, and now form a three-dimensional network."]}, "run_times": {"this_property": ["HSE06 single point with band energies, 2 runs (16 atoms, 12 k-points, bands at 6 k-points, spin-polarised): 11 to 13 min each on 32 vCPUs (Intel Xeon).", "PBEsol+U single point, 2 runs (16 atoms, 4 k-points, spin-polarised): 27 to 86 s each on 4 vCPUs (Intel Xeon).", "PBEsol+U search for the lowest filling of the orbitals (16 atoms, 4 k-points, spin-polarised, light settings): 2.9 min on 4 vCPUs (Intel Xeon).", "r²SCAN+rVV10 single point with independent-particle optics, 2 runs (16 atoms, 60 k-points, spin-polarised): 4.0 min (1 k-point for the optics, 55 empty bands) and 25 min (145 empty bands, k·p interpolation between the k-points) on 16 vCPUs.", "Together these used 21 vCPU-hours."]}}